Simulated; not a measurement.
{"formula": "As2S3", "space_group": "R-3m", "property": "large polarons", "method": {"name": "r²SCAN+rVV10, by Fröhlich's model and Feynman's solution of it, from the band masses, the Born charges and the vibrations at Γ, with the response to a field in r²SCAN", "program": "dft", "known_error": "In our tests on six simple semiconductors and halides, the electrons' coupling lay within 20% of the value that follows from measurements in five (listed by Devreese, arXiv:cond-mat/0004497) and was half of it in CuCl (whose measured phonon we took from memory), and holes, edges of d or f bands and compounds of Pb, Bi or Po weren't tested."}, "notes": ["Spin–orbit coupling is left out. Where an edge is made of the levels of As, other than s levels, it can change that carrier's mass severalfold, and the other values change with the mass.", "Masses are in electron masses, at the polar phonons' energy from each band edge, and α is the Fröhlich coupling. The model leaves out short-range forces, which can trap a carrier whatever its α.", "Here k is in the reciprocal vectors of the cell that is given."], "caution": "Some of these results are doubtful; see the notes after them.", "values": {"electron_frohlich_coupling": null, "electron_polaron_binding_meV": null, "electron_polaron_mass_m_e": null, "hole_frohlich_coupling": null, "hole_polaron_binding_meV": null, "hole_polaron_mass_m_e": null, "mean_longitudinal_polar_phonon_meV": null}, "structure": {"cell": {"a": 3.609, "c": 27.071}, "sites": [["As", "6c", 0, 0, 0.3955], ["S", "3a", 0, 0, 0], ["S", "6c", 0, 0, 0.2211]], "relaxed_in": "r²SCAN+rVV10", "starting_structure": "a calculated one from the Open Quantum Materials Database"}, "ground_state": {"method": "r²SCAN+rVV10", "program": "dft", "energy_above_hull_meV_per_atom": 100, "magnetic_order": "none"}, "notes_on_the_results": {"notes": ["A vibration at Γ is imaginary, at 45i cm⁻¹, so the crystal would distort. That vibration's kinetic energy is 61% S and 39% As.", "ε∞ is 19.47. What follows is for the undistorted crystal, and leaves out any vibration that stays imaginary with the long wave's own field. By the others, 1/ε∞ − 1/ε₀, as a mean over directions, is 0.0589. The longitudinal polar modes that screen most lie between 14 and 35 meV. Of all this, only ε∞ counts as a value.", "Electrons, at Γ: the conductivity mass is 0.22, and α uses ⟨√m⟩² = 0.28. Summed over the polar modes, α is 0.95, and with a mean phonon of 21 meV the length √(ħ/2mω) is 25.7 Å. The polaron is bound by 20.3 meV, and its mass is 0.26. By direction and band, the masses run from about 0.15 to 1.5 or more, so one mass stands for them only roughly. None of these numbers for the electrons counts as a value, since the crystal would distort.", "Holes, at a point near k = (0.2, 0, 1.25): the conductivity mass is 0.50, and α uses ⟨√m⟩² = 0.60. Summed over the polar modes, α is 1.09, and with a mean phonon of 26 meV the length √(ħ/2mω) is 15.8 Å. The polaron is bound by 28.3 meV, and its mass is 0.66. With the band's anisotropy, the coupling is taken to add to the polaron's mass as α = 1.49 would in a round band. By direction and band, the masses run from about 0.25 to 2.3 or more, so one mass stands for them only roughly. None of these numbers for the holes counts as a value, since the crystal would distort, and since in r²SCAN+rVV10 another valley at a point near k = (0.01, 0.01, 0), or a flat stretch of the band, lies within 0.05 eV of their edge, and the model leaves that out.", "With so narrow a calculated gap, ε∞ and a light band's mass can be far off, and the polarons' values with them.", "The remaining notes are on the crystal's structure and ground state.", "The crystal lies 100 meV per atom above another structure of this formula, a measured one (COD 9008211) in space group P2_1/c.", "At its size, the gap in r²SCAN+rVV10 is typically 20 to 40% too narrow, by our tests, and can be under half the real one."]}, "run_times": {"this_property": ["r²SCAN+rVV10 finite-difference Γ-point phonons with their ground state (5 atoms, 338 k-points): 18 s on 16 vCPUs (Intel Xeon).", "r²SCAN DFPT permittivity and Born charges with their ground state (5 atoms, 338 k-points, 800-point k-mesh for the density and further k-points of its own for the field's response): 18 s on 16 vCPUs (AMD EPYC).", "r²SCAN+rVV10 single point with band energies, 7 runs (5 atoms, 338 k-points): from 3 s (bands at 1 k-point) to 7 s (bands at 197 k-points) on 4 vCPUs (AMD EPYC), summing to 31 s.", "Together these used 12 vCPU-minutes."]}}